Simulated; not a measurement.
{"title": "A matched pair for the selective deposition of W: WF₆, with no inhibitor, on W(110) and on SiOCH", "precursor": "WF₆ [tungsten hexafluoride]", "co-reactant": "H₂ [hydrogen]", "series": ["Selective deposition: each precursor, with no inhibitor, on two surfaces. The first is bare W(110), and the second is methylated amorphous SiO₂ (a model of SiOCH), with 2.8 Si–CH₃ and 1.4 OH per nm²", "Selective deposition: WF₆ [tungsten hexafluoride], with no inhibitor, on two surfaces. The first is bare W(110), and the second is each member in turn"], "method": "Plane-wave PAW DFT, on periodic slabs. Learned potentials quenched any glass and proposed the poses and paths, and r²SCAN+rVV10 refined the lowest, so it gives the structures, bond lengths and charges. The other functionals' energies are single points on those structures, with hybrids only where the slab has a gap. A lower pose or path may exist, and only a few sorts of first reaction were searched.", "known_errors": "Such calculations failed our test of whether they predict a measured selectivity. A kinetic rule, which we fixed beforehand, turned their energies into a call of growth on one surface, on the other, or with no selectivity. It was right for 22 of 50 published cases (44%), where always saying “no selectivity” is right for 25. Of the 25 selective cases it got 6 and had 3 backwards, and it called 9 of the other 25 selective. Where all the functionals agreed it was right for 19 of 38. On 24 further cases it got 11, as does that same guess. This tests the slabs, the energies and that rule together, and says nothing of any one energy's accuracy. The simpler comparisons of rates that are given here weren't tested themselves, and neither they nor the methods' agreement should be read as a forecast of whether or where a film grows. Each surface is one small, ideal patch, which is taken to stay as it is. A rate is that of the most reactive site that was found, however scarce, so a face with few such sites can seem as reactive as one with many. Steps, grain boundaries, dirt, later reactions, the precursor's decomposition in the gas and the growth of nuclei are left out, so a ratio of first steps' rates isn't a film's selectivity. This method's transition states missed our check against measurements: r²SCAN+rVV10 put 18 of 19, mostly of small molecules on silicon and metals, lower against the gas than experiments do, and was off by 0.38 eV on average (76% of their mean size, or 3.7 decades in a rate at 250 °C), and rev-vdW-DF2 by 0.30 eV (59%). A second check judged r²SCAN+rVV10's mean errors by pass marks that we fixed beforehand. Its measurements are mostly of small molecules, and its desorptions mostly of weakly bound ones, near 200 K. The 55 free-energy barriers to desorption from metals were 22% off, mostly too high, which passes, but is no better than guessing one value for all (rev-vdW-DF2 was 30% off, mostly too low, and misses). Without Au and Ag r²SCAN+rVV10's error is 32%, which would miss. The 31 on bare oxides and graphite were 18% off, which passes (rev-vdW-DF2 was 29% off, and misses). The 20 prefactors of desorption were 1.5 decades off, mostly too high, which only just passes, but is no better than guessing one value for all. The 16 free-energy barriers to a first reaction on metals were 26% off, mostly too low, which misses (rev-vdW-DF2 was 26% off, mostly too low, and misses). The 14 free-energy barriers to a layer's decomposition on metals were 51% off, mostly too high, which misses, and is no better than guessing one value for all (rev-vdW-DF2 was 50% off, and misses). The worst was four times too high, in a perfect layer that left its fragments no free site, and 3 more layers gave no value. The 10 chances that a precursor reacts at a collision were 4.2 decades off, too high in 8, which misses, and is no better than guessing one value for all (rev-vdW-DF2 was 4.0 decades off, too high in 8, and misses). About half of those references are our estimates from the dose that saturates a face, whereas the calculation is for its best site. The 12 chances that H₂ or CH₄ reacts at a collision with a metal were 1.6 decades off, too high in 12, which passes (rev-vdW-DF2 was 1.0 decades off, too high in 10, and passes). The 43 full layers' densities were 27% off, which misses. On metals the outcome was right for 42 of 43 molecules that react on heating, and 18 of 27 that leave whole, which misses. Another 5 of its slowest cases hadn't ended. No rate was checked for a precursor of Mo, Ru or Hf, on a native oxide, or for any precursor on a layer. The SiOCH slab may not be in its lowest form. ", "definitions": "Energies are electronic ones, in eV, with no zero-point term. A binding energy, a top and a reaction energy count from the surface and the molecule apart, and are negative where they lie lower. A reaction's top is its highest saddle, or what stands in for one, and its products may lie higher still. Its barrier is that top above the whole molecule's bound state, as it's given. No barrier was searched between that state and the gas or a path's start, so the desorption barrier is taken as the binding's size. A reaction's values are those of the site where its path was followed, and its product may lie lower at another. A table of the fastest reaction's rates takes each method's own fastest at each temperature. A star marks what is bound to the surface, and ·H a molecule or ligand that has taken up a hydrogen.", "rates": {"about": "Rates are by transition-state theory, from each named method's energies on r²SCAN+rVV10's structures, with a value for each temperature. The spread is the range of the methods' logarithms. rev-vdW-DF2 and optB88-vdW are close kin, so their agreement shows little. Gases are ideal, with their translation, rigid rotation, symmetry number and spin. Calculated vibrations are r²SCAN+rVV10's harmonic ones, of the whole molecule and of the surface's light atoms that it engages. A small imaginary one counts as real, and any under 50 cm⁻¹ is raised to that. Estimated vibrations come from a rule of ours, which turns a gas's rigid motions into soft vibrations and is fitted to calculated ones, so their prefactors are only typical ones. On 919 calculated states, most of them outside that fit, it misses the free energy's thermal part by 12% on average (about 13-fold in a rate at 280 °C), and by far more with bulky ligands, so it's shifted to match a like calculated state where there is one. Every site is taken to cover 0.2 nm², to match the calculated one, to ignore its neighbours and to trap each molecule that strikes it while it's empty. Desorption follows from that by detailed balance. “At once” marks a constant over kT/h, about 10¹³ s⁻¹, where this theory fails and no spread is given. A reaction's rate is how fast an unreacted site is converted for good, if that were its only reaction. A product can fall back until its by-product leaves, or until a further step uses it up, which is assumed to take a second. Only the time that a site spends unreacted is counted, so a rate can exceed that step's. An H atom that splits off an arriving molecule on a metal is assumed not to return. The rate includes the wait for a molecule, so it can't exceed the collisions, and methods that all reach that limit may still differ on the barrier. Tunnelling, other conformers and a weakly bound molecule's free gliding are left out, so the spread isn't the whole error. These are single steps on an ideal face, and not rates of growth.", "celsius": [250, 400, 550], "pressures_Pa": {"precursor": 10, "co-reactant": 100}}, "surfaces": {"W(110)": {"is": "bare W(110)", "work_function_eV": {"r²SCAN+rVV10": 4.99}}, "SiOCH": {"is": "methylated amorphous SiO₂ (a model of SiOCH), with 2.8 Si–CH₃ and 1.4 OH per nm²", "note": "This is one patch of 1.5 nm² of one glass, whose sites differ from each other and from other patches'. It has strained small rings, and hollows about 5 Å deep. Its methyls are all on top, where a real low-k film also has them inside, and often pores.", "slab's_band_edges_from_the_vacuum_eV": {"r²SCAN+rVV10": {"highest_filled": -7.73, "lowest_empty": -1.43}, "HSE06-D3(BJ)": {"highest_filled": -8.57, "lowest_empty": -1.24}}}}, "precursor_on_the_clean_surfaces": {"W(110)": {"cell": "1.13 nm², 64 atoms before the gas, 3×3 k-points and 570 eV", "doubts": ["Some of these results are doubtful; see the notes after them."], "whole_molecule": {"held_by": "3 bonds between its F and the face's W and 3 bonds between its W and the face's W", "shortest_distances_Å": {"its F to the face's W": 2.09, "its W to the face's W": 2.84}, "its_most_stretched_bond": "W–F, by 12%", "bader_charge_of_the_bound_molecule_e": -1.28, "binding_energy_eV": {"r²SCAN+rVV10": -2.19, "rev-vdW-DF2": -1.66, "optB88-vdW": -1.75, "spread": "0.53 eV (24%)"}, "vibrations": "calculated", "desorption": {"log10_prefactor_per_second_at_400_C": 16.7, "log10_rate_constant_per_second": {"r²SCAN+rVV10": [-3.2, 1.3, 4.1], "rev-vdW-DF2": [2.0, 5.3, 7.4], "optB88-vdW": [1.1, 4.6, 6.8], "spread": [5.2, 4.0, 3.3]}}}, "fastest_reaction_by_r²SCAN+rVV10_at_400_C": {"equation": "WF₆ → WF₅* + F* (one of its paths)", "sort": "scission of its W–F bond", "lengths_at_its_top_Å": {"W–F, parting": 2.1}, "bader_charge_of_the_gas's_atoms_at_its_end_e": -2.07, "barrier_eV": {"r²SCAN+rVV10": 0.09, "rev-vdW-DF2": 0.08, "optB88-vdW": 0.1, "spread": "0.02 eV"}, "top_eV": {"r²SCAN+rVV10": -2.1, "rev-vdW-DF2": -1.57, "optB88-vdW": -1.65, "spread": "0.53 eV (25%)"}, "vibrations": "calculated", "log10_prefactor_per_second_at_400_C": 12.3}, "other_reactions": [{"equation": "WF₆ → WF₅* + F* (one of its paths)", "r²SCAN+rVV10": {"top_eV": -0.51}, "notes_on_the_results": {"doubts": ["At 400 °C its product mostly falls back."]}}], "notes_on_the_results": {"doubts": ["The search for poses also met a reacted state (WF₆ → WF₄* + F* + F*) at about -4.1 eV in r²SCAN+rVV10, below the bound molecule and every product on the surface that is given. No path to it is given, so the molecule may be held more firmly than these values and rates suggest."]}}, "SiOCH": {"cell": "1.45 nm², 109 atoms before the gas, 1×1 k-points and 570 eV", "whole_molecule": {"held_by": "no bond or hydrogen bond, going by distances", "shortest_distances_Å": {"its F to the face's H": 2.3}, "bader_charge_of_the_bound_molecule_e": -0.04, "binding_energy_eV": {"r²SCAN+rVV10": -0.52, "rev-vdW-DF2": -0.38, "optB88-vdW": -0.62, "HSE06-D3(BJ)": -0.57, "ωB97M-V": -0.49, "spread": "0.24 eV (46%)"}, "vibrations": "calculated", "desorption": {"log10_prefactor_per_second_at_400_C": 15.3, "log10_rate_constant_per_second": {"r²SCAN+rVV10": [11.7, 12.5, 13.0], "rev-vdW-DF2": ["at once", "at once", "at once"], "optB88-vdW": [10.8, 11.8, 12.4], "HSE06-D3(BJ)": [11.2, 12.1, 12.7], "ωB97M-V": [11.9, 12.7, 13.2]}}}, "fastest_reaction_by_r²SCAN+rVV10_at_400_C": {"equation": "O–H* + WF₆ → O–WF₅* + HF", "sort": "exchange of its F with the face's O–H", "lengths_at_its_top_Å": {"O–H, parting": 1.31, "H–F, forming": 1.06, "W–O, forming": 2.02}, "barrier_eV": {"r²SCAN+rVV10": 0.83, "rev-vdW-DF2": 0.91, "optB88-vdW": 0.99, "HSE06-D3(BJ)": 1.0, "ωB97M-V": 0.93, "spread": "0.17 eV (20%)"}, "top_eV": {"r²SCAN+rVV10": 0.31, "rev-vdW-DF2": 0.53, "optB88-vdW": 0.38, "HSE06-D3(BJ)": 0.43, "ωB97M-V": 0.43, "spread": "0.22 eV (71%)"}, "reaction_energy_with_the_by_product_in_the_gas_eV": {"r²SCAN+rVV10": -0.18, "rev-vdW-DF2": -0.14, "optB88-vdW": -0.27, "HSE06-D3(BJ)": -0.37, "ωB97M-V": -0.22, "spread": "0.23 eV (128%)"}, "desorption_barrier_of_the_by_product_eV": {"r²SCAN+rVV10": 0.17, "rev-vdW-DF2": 0.08, "optB88-vdW": 0.13, "HSE06-D3(BJ)": 0.06, "ωB97M-V": 0.12, "spread": "0.11 eV (65%)"}, "vibrations": "calculated", "log10_prefactor_per_second_at_400_C": 11.2}, "other_reactions": [{"equation": "WF₆ → WF₅* + F*, opening one of the face's Si–O bonds", "r²SCAN+rVV10": {"top_eV": 0.46}, "notes_on_the_results": {"doubts": ["At 400 °C its product mostly falls back."]}}]}}, "co_reactant_on_the_clean_surface": {"W(110)": {"cell": "1.13 nm², 64 atoms before the gas, 3×3 k-points and 510 eV", "doubts": ["Some of these results are doubtful; see the notes after them."], "whole_molecule": {"held_by": "2 bonds between its H and the face's W", "shortest_distances_Å": {"its H to the face's W": 1.87}, "its_most_stretched_bond": "H–H, by 21%", "bader_charge_of_the_bound_molecule_e": -0.18, "binding_energy_eV": {"r²SCAN+rVV10": -0.57, "rev-vdW-DF2": -0.42, "optB88-vdW": -0.35, "spread": "0.22 eV (39%)"}, "vibrations": "calculated", "desorption": {"log10_prefactor_per_second_at_400_C": 14.6, "log10_rate_constant_per_second": {"r²SCAN+rVV10": [9.7, 10.8, 11.5], "rev-vdW-DF2": [11.1, 11.9, 12.4], "optB88-vdW": [11.8, 12.5, 12.8], "spread": [2.1, 1.7, 1.3]}}}, "fastest_reaction_by_r²SCAN+rVV10_at_400_C": {"equation": "H₂ → H* + H*", "doubts": ["Some of these results are doubtful; see the notes after them."], "sort": "scission of its H–H bond", "lengths_at_its_top_Å": {"H–H, parting": 1.04}, "bader_charge_of_the_gas's_atoms_at_its_end_e": -0.98, "barrier_eV": {"r²SCAN+rVV10": 0.03, "rev-vdW-DF2": 0.04, "optB88-vdW": 0.05, "spread": "0.02 eV"}, "top_eV": {"r²SCAN+rVV10": -0.55, "rev-vdW-DF2": -0.38, "optB88-vdW": -0.3, "spread": "0.25 eV (45%)"}, "reaction_energy_eV": {"r²SCAN+rVV10": -1.77, "rev-vdW-DF2": -1.44, "optB88-vdW": -1.34, "spread": "0.43 eV (24%)"}, "vibrations": "calculated", "log10_prefactor_per_second_at_400_C": 13.0, "notes_on_the_results": {"doubts": ["By r²SCAN+rVV10 at 400 °C its H could return within a second, so its rate holds only if that H is carried off."]}}, "log10_rate_of_the_fastest_reaction_per_site_per_second": {"r²SCAN+rVV10": [6.2, 6.2, 6.1], "rev-vdW-DF2": [6.2, 6.1, 6.0], "optB88-vdW": [6.2, 6.0, 5.8], "spread": [0.0, 0.2, 0.3]}, "notes_on_the_results": {"doubts": ["The bound molecule has a bond far longer than in the gas (H–H, by 21%), so it's only loosely called whole."]}}}, "co_reactant_on_what_the_precursor_leaves_at_250_C": {"SiOCH": {"the_fragment": "It's the product of O–H* + WF₆ → O–WF₅* + HF. The fragment is taken as given. By r²SCAN+rVV10 at 250 °C and 10 Pa it forms at 10^-3.6 s⁻¹ for each site. An atom that is called the face's may be the fragment's.", "cell": "1.45 nm², 114 atoms before the gas, 1×1 k-points and 570 eV", "whole_molecule": {"held_by": "no bond or hydrogen bond, going by distances", "shortest_distances_Å": {"its H to the face's O": 2.85}, "bader_charge_of_the_bound_molecule_e": 0.0, "binding_energy_eV": {"r²SCAN+rVV10": -0.08, "rev-vdW-DF2": -0.1, "optB88-vdW": -0.14, "HSE06-D3(BJ)": -0.11, "ωB97M-V": -0.1, "spread": "0.06 eV"}, "vibrations": "calculated", "desorption": {"log10_prefactor_per_second_at_400_C": 12.2, "log10_rate_constant_per_second": {"r²SCAN+rVV10": [12.5, 12.5, 12.4], "rev-vdW-DF2": [12.3, 12.3, 12.3], "optB88-vdW": [11.9, 12.0, 12.0], "HSE06-D3(BJ)": [12.2, 12.2, 12.2], "ωB97M-V": [12.3, 12.3, 12.3], "spread": [0.6, 0.5, 0.4]}}}, "fastest_reaction_by_r²SCAN+rVV10_at_400_C": {"equation": "WF₅* + H₂ → WHF₄* + HF", "sort": "transfer of its hydrogen to the fragment's F", "lengths_at_its_top_Å": {"H–H, parting": 1.01, "H–F, forming": 1.14, "W–H, forming": 1.86}, "barrier_eV": {"r²SCAN+rVV10": 1.73, "rev-vdW-DF2": 1.78, "optB88-vdW": 1.87, "HSE06-D3(BJ)": 1.79, "ωB97M-V": 1.85, "spread": "0.14 eV (8%)"}, "top_eV": {"r²SCAN+rVV10": 1.65, "rev-vdW-DF2": 1.68, "optB88-vdW": 1.73, "HSE06-D3(BJ)": 1.68, "ωB97M-V": 1.75, "spread": "0.10 eV (6%)"}, "reaction_energy_with_the_by_product_in_the_gas_eV": {"r²SCAN+rVV10": 1.68, "rev-vdW-DF2": 1.61, "optB88-vdW": 1.67, "HSE06-D3(BJ)": 1.4, "ωB97M-V": 1.43, "spread": "0.28 eV (17%)"}, "desorption_barrier_of_the_by_product_eV": {"r²SCAN+rVV10": 0.42, "rev-vdW-DF2": 0.24, "optB88-vdW": 0.31, "HSE06-D3(BJ)": 0.19, "ωB97M-V": 0.33, "spread": "0.23 eV (55%)"}, "vibrations": "calculated", "log10_prefactor_per_second_at_400_C": 9.3}, "log10_rate_of_the_fastest_reaction_per_site_per_second": {"r²SCAN+rVV10": [-13.5, -9.8, -7.5], "rev-vdW-DF2": [-13.8, -10.0, -7.7], "optB88-vdW": [-14.2, -10.4, -7.9], "HSE06-D3(BJ)": [-13.7, -10.0, -7.6], "ωB97M-V": [-14.4, -10.5, -8.1], "spread": [0.9, 0.7, 0.6]}}}, "comparison": {"about": "These are calculated steps on ideal slabs, and no forecast of whether or where a film grows, even where the methods agree. A rule that we built on such steps called 22 of 50 published cases of selective deposition rightly (44%), where always saying “no selectivity” gets 25. What follows comes from the same states as the rates above. The precursor's uptake is how often an empty site gains it for at least a second. Where the bound molecule stays that long, every collision is assumed to count, less any that a calculated saddle before that state turns back. Otherwise it's the collisions times the chance of its likeliest reaction that leaves its central atom there. It has a range where a product can fall back or carry that atom off, or where the whole molecule, if it ignored its neighbours, would fill most sites but leaves within a second, as the further step that uses that state up takes a second or no time. Where r²SCAN+rVV10 has a by-product leave within that second, its calculated exit is the further step, and gives no range.", "log10_of_the_precursor's_uptake_on_W(110)_over_that_on_SiOCH": {"r²SCAN+rVV10": [7.7, 6.9, 6.4], "rev-vdW-DF2": [9.8, 8.6, 7.7], "optB88-vdW": [8.3, 7.4, 6.8], "spread": [2.1, 1.7, 1.3]}, "at_400_C": "By r²SCAN+rVV10, on W(110) the precursor is taken up by reacting (WF₆ → WF₅* + F* (one of its paths)), at about 10^4 s⁻¹. On SiOCH the precursor is taken up by reacting (O–H* + WF₆ → O–WF₅* + HF), at about 10^-3 s⁻¹. Its calculated uptake is at least tenfold faster on W(110) by all 3 methods."}, "run_times": {"about": "Measured hours of all the calculations that this pair draws on, most of which other records share. A card is a GPU.", "programs": ["dft", "dft", "PET-MAD-S 1.6.0", "simple-dftd3 1.7"], "r²SCAN+rVV10": {"core_hours": 815.66}, "rev-vdW-DF2": {"core_hours": 52.72}, "optB88-vdW": {"core_hours": 52.0}, "HSE06-D3(BJ)": {"core_hours": 12.55, "card_hours": 0.03}, "ωB97M-V": {"core_hours": 28.65, "card_hours": 0.07}, "searches, and other runs": {"core_hours": 154.86, "card_hours": 0.08}}}